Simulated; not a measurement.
{"formula": "Zr5Ge3N", "space_group": "P6_3/mcm", "property": "surface energy and work function", "of": {"face": "(0 0 0 1)", "terminations": ["2 Zr (out of Zr2N), with Zr3Ge3 at 1.41 Å beneath it as cut", "N (out of Zr2N), with Zr3Ge3 at 1.41 Å beneath it as cut"]}, "method": {"name": "r²SCAN on a slab", "program": "dft", "known_error": "In our r²SCAN tests, work functions were 0.2 eV too low on average and up to 0.7 (37 faces of 16 crystals), and five elements' mean surface energies within 21% of measurement; compounds' are untested."}, "notes": ["The surface stress is rough: in our test on one face of a metal, it went from 0.8 to 1.9 N/m with the mesh and the thickness.", "The cut shares one plane's atoms unevenly between the two sides, and a face that ends in a whole plane can have very different values.", "The cut breaks 25.3 Zr–Zr (2.83 to 3.45 Å), 21.7 Zr–Ge (2.81 to 3.15 Å) and 5.4 Zr–N (2.33 Å) bonds per nm², for the two new faces together.", "The slab's two sides differ, so its energy and stress are their means, and any pair of numbers is in the order of the terminations.", "The slab is bare and stoichiometric. A learned potential (PET-OMat) chose its cut and starting positions, from which r²SCAN relaxed it, with its middle held. A reconstruction may have been missed, and no other thickness was tried."], "structure": {"cell": {"a": 7.997, "c": 5.66}, "sites": [["Zr", "4d", "1/3", "2/3", 0], ["Zr", "6g", 0.2317, 0, 0.25], ["Ge", "6g", 0.596, 0, 0.25], ["N", "2b", 0, 0, 0]], "relaxed_in": "r²SCAN", "starting_structure": "a guess, made by putting other elements into another crystal's structure, and relaxing or resizing it with learned potentials", "slab": {"atoms": 36, "thickness_A": 11.3, "surface_cell": {"a": 8.0, "b": 8.0, "gamma": 120.0}}}, "values": {"mean_surface_energy_J_per_m2": 1.91, "work_function_eV": [2.73, 4.3], "mean_tensile_surface_stress_averaged_over_directions_N_per_m": 1.2, "outer_atoms_move_out_from_slab_middle_A": [{"Zr": 0.03}, {"N": -0.34}]}, "ground_state": {"method": "r²SCAN", "program": "dft", "energy_above_hull_meV_per_atom": 0, "magnetic_order": "none"}, "notes_on_the_results": {"notes": ["Another cut of this face gives 1.89 J/m², as the mean of its two sides.", "Another cut of this face gives 1.88 J/m²."]}, "run_times": {"this_property": ["The learned potential PET-OMat, first guess at the structure, which DFT may not use (18 atoms): 7 s on 4 vCPUs (AMD EPYC).", "The learned potential PET-OMat, screening and relaxations of candidate slabs, 3 runs (at most 112 atoms): from 51 s (1 face) to 3.8 min (12 faces) on 16 vCPUs (AMD EPYC), summing to 6.0 min.", "r²SCAN relaxation in a fixed cell, 5 runs (cell with vacuum): from 43 s (36 atoms, 25 k-points, 7 steps) to 3.2 min (90 atoms, 12 k-points, 8 steps) on 16 vCPUs, summing to 8.9 min.", "r²SCAN single point, 9 runs: from 27 s (18 atoms, 588 k-points) to 2.8 min (18 atoms, 696 k-points) on 16 vCPUs (Intel Xeon), summing to 14 min.", "Together these used 7.7 vCPU-hours.", "These runs were for 5 cuts of its faces together."]}}